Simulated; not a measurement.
{"formula": "BaSi7P10", "space_group": "P1", "property": "Pockels effect", "method": {"name": "r²SCAN perturbation theory for χ⁽²⁾, the Raman tensors, the Born charges and the vibrations at Γ, in a clamped cell at 0 K and at low optical frequency", "program": "The DFT code, with our own scripts for combining those by Veithen, Gonze and Ghosez's formula", "known_error": "In our tests on three crystals whose gaps in r²SCAN are under 1.5 eV, CdSe's r was 0.9 times the measured one, GaAs's 1.4 times, and CuCl's had the wrong sign."}, "notes": ["r is in Voigt's notation, with x along a and y in the plane of a and b. Symmetry gives the entries that aren't listed, and all change sign in the inverted crystal.", "Each largest value is over all polarisations of the light and directions of the field. The field's sense, which isn't given, is the one that makes r positive, and its parts' signs follow that.", "A field E changes the refractive index n by −n³rE/2.", "The electrons' and the ions' parts are given for the six largest entries only."], "structure": {"cell": {"a": 6.218, "b": 8.157, "c": 8.203, "alpha": 106.8, "beta": 98.75, "gamma": 105.32}, "sites": [["Ba", "1a", -0.002, 0.0011, 0.0004], ["Si", "1a", 0.0407, 0.825, 0.4482], ["Si", "1a", 0.2354, 0.586, 0.0878], ["Si", "1a", 0.4145, 0.2986, 0.7394], ["Si", "1a", 0.4861, 0.6427, 0.5236], ["Si", "1a", 0.5692, 0.0114, 0.3634], ["Si", "1a", 0.6651, 0.3833, 0.1722], ["Si", "1a", 0.9463, 0.4645, 0.6196], ["P", "1a", 0.1008, 0.3566, 0.8182], ["P", "1a", 0.2087, 0.7265, 0.6459], ["P", "1a", 0.2784, 0.092, 0.4575], ["P", "1a", 0.3527, 0.4327, 0.2535], ["P", "1a", 0.4493, 0.8453, 0.0837], ["P", "1a", 0.5436, 0.1678, 0.9136], ["P", "1a", 0.6659, 0.554, 0.7262], ["P", "1a", 0.7554, 0.9069, 0.5576], ["P", "1a", 0.8352, 0.255, 0.3486], ["P", "1a", 0.9178, 0.6393, 0.1659]], "relaxed_in": "r²SCAN", "starting_structure": "a calculated one from the Open Quantum Materials Database"}, "values": {"largest_r_pm_per_V": 6.05, "largest_n3r_pm_per_V": 197, "largest_n3r_over_the_permittivity_along_the_field_pm_per_V": 13.9, "of_the_largest_r": {"light_polarised": "at θ = 53° from z and φ = −58° from x", "field": "at θ = 51° from z and φ = −68° from x", "electrons_part_pm_per_V": 6.11, "ions_part_pm_per_V": -0.06, "clamped_permittivity_along_the_field": 14.2, "vibrations_that_give_most": [{"frequency_cm-1": 69, "part_pm_per_V": -0.55, "kinetic_energy": "76% on Ba, 14% on P and 10% on Si"}, {"frequency_cm-1": 149, "part_pm_per_V": 0.35, "kinetic_energy": "75% on P and 22% on Si"}]}, "r_pm_per_V": {"r11": 3.75, "r32": 3.13, "r43": 2.96, "r51": -2.27, "r13": -2.26, "r62": -1.8, "r33": 1.7, "r23": -1.62, "r42": -1.62, "r21": -1.19, "r63": 0.99, "r52": 0.87, "r41": 0.8, "r22": 0.8, "r12": 0.54, "r53": -0.52, "r31": -0.08, "r61": 0.06}, "electrons_parts_pm_per_V": {"r11": 3.19, "r32": 3.08, "r43": 3.11, "r51": -2.26, "r13": -2.27, "r62": -1.7}, "ions_parts_pm_per_V": {"r11": 0.55, "r32": 0.05, "r43": -0.15, "r51": -0.01, "r13": 0.02, "r62": -0.1}, "refractive_indices_for_light_polarised": {"at θ = 36° from z and φ = 86° from x": 3.133, "at θ = 89° from z and φ = 177° from x": 3.15, "at θ = 54° from z and φ = −93° from x": 3.209}}, "ground_state": {"method": "r²SCAN", "program": "dft", "energy_above_hull_meV_per_atom": 0, "magnetic_order": "none"}, "notes_on_the_results": {"notes": ["The electrons' response keeps r²SCAN's own gap, which is about 1.2 eV on its k-mesh, though a mesh can miss the band edges. The cell is clamped, as above its acoustic resonances, so the part that a piezoelectric strain adds is left out.", "The product n³r is largest for about the same light and field as r.", "The ratio of n³r to the clamped permittivity along the field is largest for about the same light and field as r.", "The remaining notes are on the crystal's structure and ground state.", "At its size, the gap in r²SCAN is typically 20 to 40% too narrow, by our tests, and can be under half the real one."]}, "run_times": {"this_property": ["r²SCAN DFPT Raman tensors and χ⁽²⁾ with their ground state (18 atoms, 36 k-points, 175-point k-mesh for the density and further k-points of its own for the field's response): 19 min on 16 vCPUs (AMD EPYC).", "r²SCAN DFPT Γ-point phonons, permittivity and Born charges with their ground state (18 atoms, 80 k-points, further k-points of its own for the field's response): 3.5 min on 16 vCPUs (AMD EPYC).", "Together these used 6.0 vCPU-hours."]}}